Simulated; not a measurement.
{"formula": "Sc2TeS2", "space_group": "Immm", "property": "point defect", "of": {"defect": "F on Te's site"}, "method": {"name": "HSE06 supercell at one k-point, with the atoms held where r²SCAN+rVV10 left them after a search in PBEsol, and corrected for its size", "program": "VASP 6.6.1, with our DFT code for the band gap and the permittivities, and pydefect 0.10.1 for the correction"}, "notes": ["Charges from +1 to −1 were calculated, in a supercell of 50 atoms whose images lie 10.9 Å apart. There, at one mean-value k-point, away from Γ, VASP relaxed nine defect structures with PBEsol, and then, with r²SCAN+rVV10, the best at each charge that the defect held. A relaxation stops, often at its first step in the second functional, once it is predicted to gain under 4 meV more in the first or 8 meV in the second, and that gain is counted. One that runs out of steps may have up to 50 meV left. The size correction (after Kumagai and Oba) uses a static permittivity of 17 to 24 by axis.", "Only the nearest neighbours are listed, so longer bonds may be left out.", "A shallow level's depth isn't the hybrid's own, since the model takes its mass and permittivity from the study in r²SCAN.", "The remaining notes are on the crystal's structure and ground state.", "Without spin–orbit coupling, a narrow gap in r²SCAN+rVV10 of a compound of Sb, Te, Hg or Tl can be too wide as well as too narrow."], "caution": "Some of these results are doubtful; see the notes after them.", "values": {"host_band_gap_eV": 1.53, "stable_charges": [1, 0], "further_charges_may_be_stable": true, "transition_levels": [{"charges": "+1/0", "above_valence_band_eV": 1.5, "below_conduction_band_eV": 0.03, "kind": "shallow donor"}]}, "structure": {"cell": {"a": 3.9, "b": 5.079, "c": 12.531}, "sites": [["Sc", "4i", 0, 0, 0.1707], ["Te", "2b", 0, 0.5, 0.5], ["S", "4j", 0.5, 0, 0.3044]], "relaxed_in": "r²SCAN+rVV10", "starting_structure": "a calculated one, made by putting other elements into a structure from the Materials Project or the Crystallography Open Database and relaxing it with the learned potential PET-OMat"}, "ground_state": {"method": "r²SCAN+rVV10", "program": "our DFT code", "energy_above_hull_meV_per_atom": 25, "magnetic_order": "none"}, "notes_on_the_results": {"notes": ["VASP then ran HSE06 on two of the defect's structures and on the perfect cell, with the atoms held. Those are the states that were stable in r²SCAN or might become so, and the hybrid hasn't tested any other charge. The valence-band top is the perfect cell's highest level, moved by r²SCAN's step from its k-point to the true top, and the gap of 1.5 eV is HSE06's by our DFT code. These values leave out spin–orbit coupling, which narrows the ground state's gap by 0.08 eV.", "As the Fermi level rises through the gap, the defect's charge goes from +1 to 0. (+1/0) is shallow: no deeper state of its electron was found, and a hydrogen-like model with a calculated band mass of 0.64 free-electron masses binds it by roughly 0.025 eV. No negative state was found to be stable in the gap.", "Counting from the valence-band top, the study from r²SCAN+rVV10's energies, in the same gap, has (+1/0) shallow, about 0.025 eV from the conduction-band bottom by a hydrogen-like model.", "At a charge of +1, it has 2 Sc at 2.08 Å, where Te had 4 Sc at 2.89 Å (of which 2 Sc are now 3.99 Å away), and lies 1.0 Å off the site.", "In HSE06 some of the charge is in a band at a charge of 0, so that state is left out.", "At a charge of −1 the extra electrons spread widely from each of the search's usual starting structures that settled in PBEsol, whose conduction band lies too low. So three distorted starting structures were relaxed again at a k-point where that band lies 0.17 eV higher. None gave a settled structure with those electrons localised in the gap. A DX centre isn't ruled out.", "These further numbers aren't settled. A state at a charge of 0 isn't counted, since some of the charge is in a band. If it is counted, then by HSE06's own states, at +1 and 0, (+1/0) lies 0.11 eV inside the conduction band. The energy of so spread an electron depends on the cell. At its one k-point, the perfect crystal's lowest empty level lies 0.31 eV above the conduction-band bottom, and the electron gains up to 0.11 eV by exchange with itself."], "on_the_method": {"known_error": "Twenty donors' levels were 0.13 eV from measured ones on average, but the eight deeper than 0.1 eV were 0.3 off and the worst 1.2."}}, "run_times": {"this_property": ["Our DFT code, r²SCAN single point, 2 runs (5 atoms): 5 s (72 k-points) and 12 s (320 k-points) on 4 vCPUs (AMD EPYC).", "Our DFT code, r²SCAN single point with band energies, 3 runs (5 atoms, 72 k-points): from 7 s (bands at 12 k-points) to 46 s (bands at 109 k-points) on 4 vCPUs, summing to 61 s.", "Our DFT code, HSE06 single point with band energies (5 atoms, 144 k-points, bands at 6 k-points): 1.8 min on 16 vCPUs (Intel Xeon).", "Our DFT code, r²SCAN single point with band energies (5 atoms, 243 k-points, bands at 4 k-points): 4 s on 4 vCPUs (AMD EPYC 9R45).", "Our DFT code, r²SCAN DFPT Γ-point phonons, permittivity and Born charges with their ground state (5 atoms, 144 k-points, 576-point k-mesh for the density and further k-points of its own for the field's response): 1.9 min on 4 vCPUs (Intel Xeon Platinum 8375C).", "pydefect, finite-size charge corrections, 9 runs: 2 to 4 s each on 4 vCPUs, summing to 25 s.", "Its runs, timed or not, include those on the perfect crystal, and the semilocal search for the defect's structures."]}}